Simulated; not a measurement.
{"formula": "SnMoO4", "space_group": "I4_1md", "property": "quasiparticle band gap", "method": {"name": "G₀W₀ from HSE06, without phonons or spin–orbit coupling", "program": "VASP 6.6.1", "known_error": "We have no test on such magnets, and in our tests on 15 magnetic insulators of 3d metals, G₀W₀ from HSE06 was within 0.45 eV of the measured gap, mostly an optical one, in five of divalent manganese, and 0.8 to 1.8 eV too wide in the others, but in one more, which r²SCAN leaves nearly without a gap, it was 1.1 eV too narrow."}, "notes": ["The remaining notes are on the crystal's structure and ground state.", "Without a U, r²SCAN can turn an insulating oxide or halide with moments into a metal.", "r²SCAN can give a metal moments that are too large, or that the real one lacks, and can choose the wrong order."], "values": {"band_gap_eV": null}, "structure": {"cell": {"a": 6.639, "c": 6.411}, "sites": [["Sn", "4a", 0, 0, 0], ["Mo", "4a", 0, 0, 0.5002], ["O", "8b", 0, 0.1931, 0.2509], ["O", "8b", 0, 0.1977, 0.7454]], "relaxed_in": "r²SCAN", "starting_structure": "a calculated one, made by putting other elements into a structure from the Materials Project or the Crystallography Open Database and relaxing it with the learned potential PET-OMat"}, "ground_state": {"method": "r²SCAN", "program": "our DFT code", "energy_above_hull_meV_per_atom": 72, "band_gap_eV": 0.0, "band_gap_with_spin_orbit_eV": 0.0, "magnetic_order": "ferromagnetic"}, "notes_on_the_results": {"notes": ["G₀W₀ gives no result, since VASP's run in HSE06 ended with no gap, and so would screen the crystal as a metal. The ground state has a gap, so that run settled in another state."]}, "run_times": {"this_property": ["Our DFT code, HSE06 single point with band energies (12 atoms, 5×5×5 k-mesh, bands at 5 k-points, spin-polarised): 84 s on 16 vCPUs (Intel Xeon).", "Our DFT code, PBEsol+U single point, 5 runs (12 atoms, 3×3×3 k-mesh, spin-polarised): 4 to 10 s each on 4 vCPUs, summing to 32 s.", "Our DFT code, PBEsol+U search for the lowest filling of the orbitals (12 atoms, 3×3×3 k-mesh, spin-polarised, light settings): 32 s on 4 vCPUs (Intel Xeon Platinum 8375C).", "Our DFT code, HSE06 single point with band energies (12 atoms, 5×5×5 k-mesh, bands at 5 k-points, spin-polarised): 2.4 min on 16 vCPUs (Intel Xeon)."]}}